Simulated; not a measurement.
{"formula": "ZrTi2PtN", "space_group": "P4/mmm", "property": "magnetic ground state among collinear orders", "method": {"name": "r²SCAN", "program": "dft", "known_error": "On metals with no moment on V to Ni or in an f shell in our tests, it told rightly whether a magnet has a net moment or is an antiferromagnet in 4 of 7, gave moments to 7 of 18 that have no magnetic order, and made weak magnets' moments several times too large. Its competing phases and elements may have used any of our builds. Put on one zero, their energies agreed within 0.13 meV per atom in nine of ten, but about one magnetic run in fifty ended in another state."}, "notes": ["The moments are spins alone, and a site's is that within a sphere whose radius is about 0.4 of its atom's shortest bond.", "The values with spin–orbit coupling rest on a further run, with no atom moved and the spins started along c. All the others leave it out.", "The polarisation is averaged over about 0.1 eV.", "This is the lowest state found from seven collinear starts."], "caution": "Some of these results are doubtful; see the notes after them.", "structure": {"cell": {"a": 4.098, "c": 4.408}, "sites": [["Zr", "1a", 0, 0, 0], ["Ti", "2e", 0, 0.5, 0.5], ["Pt", "1c", 0.5, 0.5, 0], ["N", "1b", 0, 0, 0.5]], "relaxed_in": "r²SCAN", "starting_structure": "a calculated one from the Alexandria database"}, "values": {"magnetic_order": "ferromagnetic", "kind_of_order_is_decided_in_this_method": false, "net_moment_μB_per_formula_unit": 0.16, "magnetisation_T": 0.025, "site_moments_μB": {"Ti": 0.05}, "spin_polarisation_at_fermi_level_percent": 14, "with_spin_orbit": {"net_spin_moment_μB_per_formula_unit": 0.39}, "without_it_on_the_same_k_points": {"net_spin_moment_μB_per_formula_unit": 0.39}}, "ground_state": {"method": "r²SCAN", "program": "dft", "energy_above_hull_meV_per_atom": 65}, "notes_on_the_results": {"notes": ["Its moments are too faint for the states to be ranked, so the kind of order isn't decided.", "The pairs that N bridges at over 140° are Ti–N–Ti at 4.10 Å (180°). DFT often gives a metal weak moments that the real one lacks, so this one's may not be real.", "Its states at the Fermi level have no value with spin–orbit coupling, since the ground state and the further runs with it and without it don't all have the same net moment, which may or may not be the coupling's doing."]}}